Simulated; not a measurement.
{"formula": "Na4U3RuN8", "space_group": "R-3m", "property": "orbital make-up of the electronic states", "method": {"name": "r²SCAN, with Löwdin's projections of the states", "program": "our DFT code", "known_error": "In our tests on 61 crystals, our DFT code and VASP agreed within 0.05 eV on a centre and 1 point on a share nine times in ten, but another choice of orbitals often changes a share by 10 to 60% of itself, and typically moves a centre by 0.1 eV, or by 0.3 for an early metal's d and 0.7 for a metal's p."}, "notes": ["Our DFT code projects the states on free atoms' orbitals, made orthogonal by Löwdin's method, and our own script averages over energy, so counts and shares are approximate.", "A shell's centre is the mean energy of the middle 80% of its filled states, over all its element's atoms, and its marks are the means around their 10% and 90% points. Its count includes its share of the bonds, so a formally empty shell has one too.", "What a shell has below the lowest energy that is counted, as in the 2s bands of N, O and F, is left out, so its count can be short.", "Energies are from the valence-band top, and states are counted down to −12 eV. A shell may have gaps between its marks, so its centre is a mean and needn't be a level. Weight in a distant band can pull a mark far out, and the centre too.", "In reality the 5f states of U are much changed by spin–orbit coupling and by correlation, which are left out, so their figures are only a rough guide.", "The shares of the highest filled and the lowest empty state are means over any states that are degenerate with them. Those within 0.3 eV can differ, since a flatter band nearby can outweigh that state.", "The rest of the states lies in shells that aren't named, such as most elements' outer s, or in no orbital, as between the atoms. Most metals' empty p shells aren't projected on, so their neighbours' counts and shares take in part of that weight.", "The d shell of U is wide enough to take in part of the neighbours' states, so its weight in the filled states can be too high.", "The remaining notes are on the crystal's structure and ground state.", "In our tests against measurement, r²SCAN bound U₂N₃ too strongly, by 0.12 to 0.15 eV per atom, though it had UN's formation energy right.", "The ground state's two gaps alone don't show whether spin–orbit coupling has inverted the bands."], "caution": "The crystal's structure or ground state is in some doubt; see the notes after the results.", "values": {"filled_shells": {"U 6d": {"electrons_per_atom": 1.9, "centre_eV": -4.1, "lower_mark_eV": -5.3, "upper_mark_eV": -2.2}, "U 5f": {"electrons_per_atom": 2.6, "centre_eV": -2.44, "lower_mark_eV": -4.1, "upper_mark_eV": -0.5}, "Ru 4d": {"electrons_per_atom": 6.7, "centre_eV": -1.77, "lower_mark_eV": -4.4, "upper_mark_eV": -0.3}, "N 2p": {"electrons_per_atom": 3.8, "centre_eV": -3.3, "lower_mark_eV": -4.8, "upper_mark_eV": -1.7}}, "shares_within_0.3_eV_of_the_valence_band_top_percent": {"Ru 4d": 62, "N 2p": 17, "U 5f": 15, "U 6d": 3, "the rest": 2}, "shares_within_0.3_eV_of_the_conduction_band_bottom_percent": {"U 5f": 86, "Ru 4d": 9, "N 2p": 3, "U 6d": 1, "the rest": 1}, "shares_of_the_highest_filled_state_percent": {"Ru 4d": 72, "N 2p": 24, "U 6d": 3, "the rest": 2}, "shares_of_the_lowest_empty_state_percent": {"U 5f": 97, "N 2p": 1, "the rest": 2}}, "structure": {"cell": {"a": 6.734, "c": 16.805}, "sites": [["Na", "3a", 0, 0, 0], ["Na", "9e", 0.5, 0, 0], ["U", "9d", 0.5, 0, 0.5], ["Ru", "3b", 0, 0, 0.5], ["N", "6c", 0, 0, 0.2304], ["N", "18h", 0.1597, 0.8403, 0.1038]], "relaxed_in": "r²SCAN", "starting_structure": "a calculated one from the Alexandria database"}, "ground_state": {"method": "r²SCAN", "program": "our DFT code", "energy_above_hull_meV_per_atom": 49, "magnetic_order": "none"}, "notes_on_the_results": {"notes": ["The remaining notes are on the crystal's structure and ground state.", "In r²SCAN, a gap as narrow as this crystal's is often half the real one, or less."]}, "run_times": {"this_property": ["Our DFT code, r²SCAN single point with density of states (16 atoms, 6×6×6 k-mesh, 10×10×10 k-mesh for the density of states): 27 s on 16 vCPUs (Intel Xeon)."]}}